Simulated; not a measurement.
{"formula": "Ag2GeSeS2", "space_group": "Cmc2_1", "property": "Raman spectrum", "method": {"name": "harmonic modes at Γ, from force constants, Born charges and Raman tensors by perturbation theory in r²SCAN, with Placzek's formula for a powder's areas at 532 nm and 300 K, off resonance", "program": "The DFT code, with our own scripts for the modes, their symmetries and their areas", "known_error": "In our tests on 40 insulators, half of 110 measured Raman lines were met within 1.4%, and nine in ten within 7%; the line of largest area was the one that is measured strongest in 8 of 10 crystals (whose spectra we took from memory), and no efficiency was set against a measured one."}, "notes": ["Strongest means of largest area. Widths aren't calculated, and a narrow line may stand taller.", "Only a few kinds of bond are examined in naming a mode's motion, so it may also stretch others.", "Stability away from Γ wasn't calculated.", "The remaining notes are on the crystal's structure and ground state.", "r²SCAN puts Cu's and Ag's filled d levels too high, so such a compound's gap is typically 0.6 to 1.1 eV too narrow, and can close."], "caution": "Some of these results are doubtful; see the notes after them.", "values": {"lines_allowed_by_symmetry": 33, "strongest_line_cm-1": 388, "strongest_line_percent_of_area": 32, "strongest_line_efficiency_1e-9_per_cm_per_sr": 11000, "total_efficiency_1e-9_per_cm_per_sr": 34000, "lines": [{"frequency_cm-1": 24, "symmetry": "A2", "area_percent_of_strongest": null, "kinetic_energy_and_motion": "Ag 86%"}, {"frequency_cm-1": 28, "symmetry": "A2", "area_percent_of_strongest": null, "kinetic_energy_and_motion": "Ag 79%, Se 16%"}, {"frequency_cm-1": 30, "symmetry": "A1", "area_percent_of_strongest": null, "kinetic_energy_and_motion": "Ag 76%"}, {"frequency_cm-1": 37, "symmetry": "B1", "area_percent_of_strongest": null, "kinetic_energy_and_motion": "Ag 87%"}, {"frequency_cm-1": 48, "symmetry": "B1", "area_percent_of_strongest": null, "kinetic_energy_and_motion": "Ag 78%"}, {"frequency_cm-1": 52, "symmetry": "B2", "area_percent_of_strongest": "<1", "kinetic_energy_and_motion": "Ag 90%"}, {"frequency_cm-1": 52, "symmetry": "A1", "area_percent_of_strongest": 6, "kinetic_energy_and_motion": "Ag 89%"}, {"frequency_cm-1": 64, "symmetry": "B2", "area_percent_of_strongest": 2, "kinetic_energy_and_motion": "Ag 73%"}, {"frequency_cm-1": 68, "symmetry": "A2", "area_percent_of_strongest": "<1", "kinetic_energy_and_motion": "Ag 72%, Ge 17%"}, {"frequency_cm-1": 83, "symmetry": "A1", "area_percent_of_strongest": 10, "kinetic_energy_and_motion": "Ag 42%, Ge 30%, Se 28%"}, {"frequency_cm-1": 100, "symmetry": "B1", "area_percent_of_strongest": 7, "kinetic_energy_and_motion": "Ag 51%, Se 34%"}, {"frequency_cm-1": 101, "symmetry": "B2", "area_percent_of_strongest": 4, "kinetic_energy_and_motion": "Ag 62%, Se 24%"}, {"frequency_cm-1": 117, "symmetry": "A1", "area_percent_of_strongest": 7, "kinetic_energy_and_motion": "Se 37%, Ge 32%, Ag 23%"}, {"frequency_cm-1": 119, "symmetry": "A2", "area_percent_of_strongest": 10, "kinetic_energy_and_motion": "Se 70%, Ag 24%"}, {"frequency_cm-1": 134, "symmetry": "A2", "area_percent_of_strongest": 1, "kinetic_energy_and_motion": "Ge 40%, S 25%, Ag 23%"}, {"frequency_cm-1": 140, "symmetry": "B1", "area_percent_of_strongest": 2, "kinetic_energy_and_motion": "Se 45%, Ge 20%, Ag 20%"}, {"frequency_cm-1": 141, "symmetry": "B2", "area_percent_of_strongest": 8, "kinetic_energy_and_motion": "Se 50%, Ge 35%"}, {"frequency_cm-1": 197, "symmetry": "A1", "area_percent_of_strongest": 81, "kinetic_energy_and_motion": "Se 44%, Ge 33%, S 20%"}, {"frequency_cm-1": 207, "symmetry": "A1", "area_percent_of_strongest": 5, "kinetic_energy_and_motion": "Ge 40%, S 34%, Se 20%"}, {"frequency_cm-1": 209, "symmetry": "B2", "area_percent_of_strongest": 1, "kinetic_energy_and_motion": "Se 52%, Ge 43%"}, {"frequency_cm-1": 219, "symmetry": "B1", "area_percent_of_strongest": 4, "kinetic_energy_and_motion": "S 92%"}, {"frequency_cm-1": 220, "symmetry": "A2", "area_percent_of_strongest": 9, "kinetic_energy_and_motion": "S 91%"}, {"frequency_cm-1": 225, "symmetry": "B2", "area_percent_of_strongest": 3, "kinetic_energy_and_motion": "S 81%"}, {"frequency_cm-1": 230, "symmetry": "A2", "area_percent_of_strongest": "<1", "kinetic_energy_and_motion": "S 88%"}, {"frequency_cm-1": 232, "symmetry": "A1", "area_percent_of_strongest": 24, "kinetic_energy_and_motion": "Se 41%, S 39%, Ge 16%"}, {"frequency_cm-1": 236, "symmetry": "B1", "area_percent_of_strongest": "<1", "kinetic_energy_and_motion": "S 86%"}, {"frequency_cm-1": 243, "symmetry": "B2", "area_percent_of_strongest": 3, "kinetic_energy_and_motion": "S 54%, Ge 28%, Se 15%"}, {"frequency_cm-1": 248, "symmetry": "A1", "area_percent_of_strongest": 14, "kinetic_energy_and_motion": "S 87%"}, {"frequency_cm-1": 256, "symmetry": "B2", "area_percent_of_strongest": 6, "kinetic_energy_and_motion": "S 45%, Ge 34%, Se 19%"}, {"frequency_cm-1": 369, "symmetry": "B2", "area_percent_of_strongest": "<1", "kinetic_energy_and_motion": "S 86%; stretches Ge–S"}, {"frequency_cm-1": 388, "symmetry": "A1", "area_percent_of_strongest": 100, "kinetic_energy_and_motion": "S 82%, Ge 17%; stretches Ge–S"}, {"frequency_cm-1": 405, "symmetry": "B1", "area_percent_of_strongest": 1, "kinetic_energy_and_motion": "S 66%, Ge 34%; stretches Ge–S"}, {"frequency_cm-1": 405, "symmetry": "A2", "area_percent_of_strongest": "<1", "kinetic_energy_and_motion": "S 66%, Ge 34%; stretches Ge–S"}], "optical_modes_by_where_symmetry_allows_them": {"Raman": "8A2", "Raman and infrared": "9A1 + 7B1 + 9B2"}, "mean_electronic_permittivity": 7.89}, "structure": {"cell": {"a": 11.938, "b": 7.113, "c": 6.653}, "sites": [["Ag", "8b", 0.1678, 0.1428, 0], ["Ge", "4a", 0, 0.3344, 0.4588], ["Se", "4a", 0, 0.347, 0.8302], ["S", "8b", 0.1554, 0.1912, 0.3758]], "relaxed_in": "r²SCAN", "starting_structure": "a calculated one, made by putting other elements into a structure from the Materials Project or the Crystallography Open Database and relaxing it with the learned potential PET-OMat"}, "ground_state": {"method": "r²SCAN", "program": "dft", "energy_above_hull_meV_per_atom": 9, "magnetic_order": "none"}, "notes_on_the_results": {"notes": ["Its lines under 50 cm⁻¹ aren't counted among the strongest, in the shares or in the efficiencies. They lie close to the laser's own line, and their areas go nearly as the inverse square of an unsure frequency. As calculated, and in percent of the strongest line above 50 cm⁻¹, those areas are 3 at 24, under 1 at 28, 8 at 30, 11 at 37 and 3 at 48 cm⁻¹.", "The line at 197 cm⁻¹ is 81% as strong as the strongest, so a small error could make them change places.", "In the vibration at 388 cm⁻¹, with the largest move of an atom taken as 0.1 Å, the first-order changes of length include +0.12 Å for Ge–S (2.19 Å long), −0.03 to −0.02 Å for Ge–Se (2.42 to 2.47 Å long, and changing most at 2.42) and −0.05 to −0.03 Å for Ag–S (2.52 to 2.56 Å long, and changing most at 2.56).", "With a least direct gap of only 0.85 eV in r²SCAN, the Raman strengths are rough, and in our test a gap of 1.2 eV gave ZnO the wrong strongest line. They grow fast as a gap narrows, so any error in the gap shows in them, and a laser of 2.33 eV that is near the real gap, or above it, gives other strengths, by resonance.", "Polar modes are given at their transverse frequencies, with only the Raman area that is scattered within about 15 cm⁻¹ of those. Their longitudinal and oblique waves scatter at other frequencies, up to 427 cm⁻¹, and are left out of the lines, the total and the shares."]}, "run_times": {"this_property": ["r²SCAN DFPT Γ-point phonons, permittivity and Born charges with their ground state (12 atoms, 96 k-points, further k-points of its own for the field's response): 8 s on one H100 GPU.", "r²SCAN DFPT Raman tensors and χ⁽²⁾ with their ground state (12 atoms, 4×4×4 k-mesh, 288-point k-mesh for the density and further k-points of its own for the field's response): 12 min on 16 vCPUs (AMD EPYC).", "Together these used 3.1 vCPU-hours and 8 s of an H100."]}}